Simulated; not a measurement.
{"material": "amorphous Sn₃₄In₃₁Zn₃₀Hf₅ oxide", "family": "amorphous oxide semiconductors", "design": {"base": "Sn", "second": "Zn", "second_percent": 30, "third": "Hf", "third_percent": 5, "fourth": "In", "fourth_percent": 31}, "nominal_atomic_percent": {"Hf": 1.96, "In": 12.18, "O": 60.71, "Sn": 13.36, "Zn": 11.79}, "method": "One cell of this glass, which learned potentials quenched from the melt and DFT then relaxed. One cell's values scatter about the glass's. Springs kept the hot anions from pairing. So fast a quench leaves more disorder than a real glass has, and the composition may really crystallise or unmix. VASP then calculated the cells in r²SCAN+rVV10 at one k-point, without spin. A cell counts as relaxed if no force is over 0.15 eV/Å. A learned potential proposes how the ions follow a strain or a field, and directions in which it slides are pinned. That can leave one cell's modulus a fifth too high. The moduli are Voigt's averages, an upper bound. Neighbours are counted within 1.32 times the cation's usual distance to its three nearest anions, and their means are over the cations. The mean bond length averages each kind of bond's median. The formation energy is from the elements' crystals and molecules, whose runs had their own cutoff and k-meshes, with no correction. The electrons' responses are plain r²SCAN's. ε∞ is from our DFT code, by perturbation theory on a 3×3×3 mesh, with the cells as VASP had relaxed them. The ions' part of κ is VASP's, with Born charges from a finite field at one k-point. The spectrum is VASP's, of independent electrons on a 3×3×3 mesh, with the empty bands raised by HSE06's shift. Tauc's line is fitted where α is 30,000 to 200,000 per cm, and no gap is given where it ends well below the cells' lowest transitions. The index is at 633 nm, from our DFT code's ε∞, with that spectrum's dispersion.", "check_against_measurements": {"summary": "Against measurements on dense films and bulk glasses of oxides and oxynitrides, this method's mean error, and its root-mean-square error in a change, were: density 1% low and 5% (45 cases); Young's modulus 18% low and 21% (29 cases); index 1% high and 3% (34 cases); dielectric constant κ 3% low and 37% (76 cases); Tauc gap 13% low and 23% (31 cases, and 1 with no value). Over amorphous materials of all sorts, they were 1% high and 2% for 50 bond lengths, and 1% high and 13% for 53 coordination numbers. No formation energy or thermal conductivity was compared. Those cases had ε∞ from VASP's finite field at one k-point, so the index and κ with our DFT code's ε∞ haven't been compared with measurements.", "properties": {"density": {"bar": "met", "least_change_taken_as_resolved": "12%"}, "Young's modulus": {"bar": "missed, with an error in a change of 21% (23% among films), against a bar of 11% and 64% for predicting no change", "least_change_taken_as_resolved": "26%"}, "refractive index": {"bar": "missed, with an error in a change of 4.1% among films, against a bar of 3.5% and 19% for predicting no change", "least_change_taken_as_resolved": "7%"}, "dielectric constant κ": {"bar": "missed, with an error in a change of 37% (45% among films), against a bar of 15% and 90% for predicting no change", "least_change_taken_as_resolved": "57%"}, "mean bond length": {"bar": "missed, with an error in a change of 2.7% among films, against a bar of 2% and 22% for predicting no change", "least_change_taken_as_resolved": "4%"}, "mean coordination number": {"bar": "missed, with an error in a change of 13% (15% among films), against a bar of 10% and 69% for predicting no change", "least_change_taken_as_resolved": "17%"}}}, "atoms_in_the_cell": {"Hf": 2, "In": 12, "O": 62, "Sn": 14, "Zn": 12}, "density_g_per_cm3": 6.591, "youngs_modulus_gpa": 109.336, "mean_coordination": 5.375, "mean_bond_length_angstrom": 2.073, "formation_energy_ev_per_atom": -1.837, "static_dielectric_constant": 17.432, "refractive_index": 2.142, "bulk_modulus_gpa": 107.196, "shear_modulus_gpa": 41.104, "electronic_dielectric_constant": 4.33, "hse06_gap_between_levels_at_gamma_ev": 2.176, "failures": [], "structure_from_the_learned_potential": {"cubic_cell_side_angstrom": 10.927, "positions_angstrom": {"Hf": [[4.786, 9.179, 1.95], [6.751, 6.397, 3.239]], "In": [[9.652, 8.036, 4.989], [1.526, 7.776, 2.627], [0.606, 6.059, 0.009], [10.422, 10.841, 3.584], [7.065, 1.188, 6.616], [0.031, 9.467, 0.035], [2.528, 0.389, 1.344], [2.783, 3.399, 6.495], [8.592, 0.344, 9.742], [5.109, 0.689, 9.849], [10.347, 3.605, 8.894], [7.615, 5.021, 6.038]], "O": [[3.621, 3.2, 8.378], [4.315, 5.338, 9.774], [6.446, 7.266, 8.468], [10.393, 6.03, 4.768], [3.631, 0.148, 8.561], [8.021, 7.559, 10.761], [6.194, 5.524, 1.499], [6.63, 9.981, 6.184], [4.636, 10.904, 0.882], [2.359, 1.646, 10.518], [6.695, 8.321, 2.344], [10.667, 8.04, 1.474], [0.64, 7.687, 6.586], [2.757, 4.405, 4.353], [0.423, 0.486, 1.754], [3.235, 1.948, 2.675], [8.365, 2.917, 5.607], [9.047, 10.159, 0.601], [9.067, 1.46, 2.852], [6.743, 10.36, 9.655], [8.925, 7.585, 8.008], [8.764, 9.499, 3.486], [9.548, 2.096, 10.408], [0.559, 1.88, 8.118], [8.851, 4.75, 7.737], [4.517, 7.012, 2.847], [2.241, 7.054, 4.508], [4.929, 7.367, 5.884], [10.792, 1.101, 5.256], [1.316, 4.573, 9.555], [0.076, 3.438, 3.577], [3.107, 5.551, 6.604], [1.405, 10.439, 7.212], [0.82, 5.66, 2.208], [9.473, 9.599, 6.357], [6.618, 2.739, 1.983], [9.782, 5.263, 10.181], [9.163, 3.935, 1.583], [3.506, 8.059, 8.316], [6.517, 1.298, 4.578], [8.053, 4.68, 3.822], [0.651, 7.798, 9.75], [0.741, 4.064, 6.49], [3.792, 1.835, 5.74], [8.721, 6.72, 2.621], [10.526, 10.397, 9.085], [4.867, 2.712, 10.604], [4.898, 8.052, 0.195], [1.003, 3.223, 1.028], [1.991, 10.016, 10.579], [7.112, 4.572, 9.896], [5.727, 5.103, 4.465], [3.442, 4.324, 1.273], [6.198, 1.916, 8.34], [3.282, 10.056, 5.219], [5.783, 4.902, 7.271], [0.456, 9.036, 4.098], [7.719, 7.082, 5.28], [2.812, 9.386, 2.287], [2.507, 6.955, 0.65], [8.776, 1.095, 7.762], [5.292, 10.184, 3.616]], "Sn": [[3.997, 6.053, 4.654], [9.925, 5.14, 3.004], [2.865, 3.568, 10.236], [4.638, 6.592, 7.8], [7.659, 2.666, 3.66], [10.233, 2.225, 1.353], [1.149, 5.938, 5.882], [10.448, 0.277, 7.035], [1.698, 0.425, 9.058], [5.59, 3.734, 8.901], [8.585, 8.446, 1.584], [8.254, 6.158, 9.219], [4.406, 6.159, 0.787], [1.937, 3.763, 2.675]], "Zn": [[7.402, 4.131, 0.797], [1.752, 9.024, 5.65], [7.14, 10.28, 4.166], [4.948, 9.218, 5.499], [2.676, 8.191, 9.961], [4.251, 0.853, 4.155], [10.656, 8.299, 8.154], [3.341, 0.263, 6.728], [4.785, 2.678, 1.677], [10.386, 2.988, 5.41], [6.446, 8.496, 10.012], [7.535, 8.448, 6.992]]}}, "structure_relaxed_by_dft": {"cubic_cell_side_angstrom": 10.923, "positions_angstrom": {"Hf": [[4.794, 9.173, 1.952], [6.754, 6.392, 3.248]], "In": [[9.64, 8.036, 5.004], [1.525, 7.776, 2.641], [0.608, 6.063, 0.01], [10.409, 10.834, 3.588], [7.063, 1.193, 6.615], [0.037, 9.489, 0.055], [2.532, 0.385, 1.345], [2.761, 3.385, 6.509], [8.591, 0.342, 9.725], [5.123, 0.692, 9.85], [10.36, 3.616, 8.866], [7.587, 5.019, 6.031]], "O": [[3.614, 3.196, 8.384], [4.318, 5.346, 9.772], [6.436, 7.266, 8.452], [10.397, 6.038, 4.761], [3.649, 0.136, 8.563], [8.022, 7.555, 10.743], [6.19, 5.516, 1.499], [6.613, 9.991, 6.191], [4.654, 10.906, 0.887], [2.361, 1.639, 10.514], [6.692, 8.303, 2.331], [10.663, 8.046, 1.483], [0.615, 7.69, 6.604], [2.761, 4.39, 4.362], [0.415, 0.468, 1.739], [3.226, 1.942, 2.681], [8.351, 2.914, 5.608], [9.028, 10.159, 0.594], [9.071, 1.466, 2.855], [6.748, 10.353, 9.623], [8.924, 7.595, 7.983], [8.758, 9.489, 3.474], [9.562, 2.089, 10.387], [0.582, 1.886, 8.112], [8.855, 4.766, 7.706], [4.521, 7.005, 2.86], [2.233, 7.044, 4.522], [4.915, 7.357, 5.887], [10.805, 1.113, 5.248], [1.322, 4.574, 9.559], [0.083, 3.444, 3.581], [3.094, 5.541, 6.617], [1.412, 10.433, 7.207], [0.827, 5.656, 2.208], [9.441, 9.639, 6.319], [6.621, 2.734, 1.975], [9.787, 5.27, 10.151], [9.177, 3.94, 1.567], [3.473, 8.045, 8.308], [6.508, 1.292, 4.575], [8.05, 4.678, 3.81], [0.652, 7.807, 9.773], [0.719, 4.071, 6.519], [3.804, 1.842, 5.753], [8.715, 6.712, 2.609], [10.522, 10.38, 9.073], [4.871, 2.71, 10.607], [4.893, 8.05, 0.187], [1.009, 3.21, 1.028], [1.999, 10.017, 10.574], [7.115, 4.569, 9.878], [5.724, 5.085, 4.473], [3.438, 4.323, 1.279], [6.205, 1.921, 8.344], [3.276, 10.05, 5.213], [5.767, 4.896, 7.268], [0.455, 9.035, 4.106], [7.7, 7.081, 5.257], [2.814, 9.379, 2.284], [2.513, 6.951, 0.667], [8.781, 1.113, 7.756], [5.298, 10.163, 3.621]], "Sn": [[3.991, 6.038, 4.661], [9.928, 5.142, 2.999], [2.861, 3.561, 10.245], [4.619, 6.586, 7.805], [7.65, 2.66, 3.658], [10.227, 2.221, 1.341], [1.138, 5.944, 5.904], [10.452, 0.286, 7.027], [1.718, 0.421, 9.045], [5.581, 3.735, 8.902], [8.585, 8.44, 1.573], [8.252, 6.159, 9.196], [4.409, 6.152, 0.79], [1.939, 3.765, 2.678]], "Zn": [[7.41, 4.134, 0.786], [1.751, 9.016, 5.659], [7.149, 10.272, 4.175], [4.947, 9.203, 5.477], [2.695, 8.197, 9.983], [4.246, 0.851, 4.16], [10.649, 8.321, 8.187], [3.369, 0.248, 6.727], [4.788, 2.66, 1.681], [10.372, 2.998, 5.41], [6.445, 8.495, 10.003], [7.505, 8.454, 6.996]]}}, "run_times": ["r²SCAN response to a field in our DFT code, 4 runs (97 to 102 atoms): 29 to 34 s each on one H100."]}